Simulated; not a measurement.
{"material": "amorphous Hf₃₁La₂₄Sr₂₄Al₂₁ oxide", "family": "amorphous high-κ oxides", "design": {"base": "Hf", "second": "Al", "second_percent": 21, "third": "Sr", "third_percent": 24, "fourth": "La", "fourth_percent": 24, "nitrogen": 0}, "nominal_atomic_percent": {"Al": 8.28, "Hf": 12.23, "La": 9.47, "O": 60.55, "Sr": 9.47}, "method": "One cell of this glass, which learned potentials quenched from the melt and DFT then relaxed. One cell's values scatter about the glass's. Springs kept the hot anions from pairing. So fast a quench leaves more disorder than a real glass has, and the composition may really crystallise or unmix. VASP then calculated the cells in r²SCAN+rVV10 at one k-point, without spin. A learned potential proposes how the ions follow a strain or a field, and directions in which it slides are pinned. That can leave one cell's modulus a fifth too high. The moduli are Voigt's averages, an upper bound. Neighbours are counted within 1.32 times the cation's usual distance to its three nearest anions, and their means are over the cations. The mean bond length averages each kind of bond's median. The formation energy is from the elements' crystals and molecules, with no correction. The electrons' responses are plain r²SCAN's. The spectrum is of independent electrons on a finer mesh, with the empty bands raised by HSE06's shift. Tauc's line is fitted where α is 30,000 to 200,000 per cm, and no gap is given where it ends well below the cells' lowest transitions. The index is at 633 nm, from ε∞ in a finite field, with that spectrum's dispersion.", "check_against_measurements": {"summary": "Against measurements on dense films and bulk glasses of oxides and oxynitrides, this method's mean error, and its root-mean-square error in a change, were: density 1% low and 5% (45 cases); Young's modulus 18% low and 21% (29 cases); index 1% high and 3% (34 cases); dielectric constant κ 3% low and 37% (76 cases); Tauc gap 13% low and 23% (31 cases, and 1 with no value). Over amorphous materials of all sorts, they were 1% high and 2% for 50 bond lengths, and 1% high and 13% for 53 coordination numbers. No formation energy or thermal conductivity was compared.", "properties": {"density": {"bar": "met", "least_change_taken_as_resolved": "12%"}, "Young's modulus": {"bar": "missed, with an error in a change of 21% (23% among films), against a bar of 11% and 64% for predicting no change", "least_change_taken_as_resolved": "26%"}, "refractive index": {"bar": "missed, with an error in a change of 4.1% among films, against a bar of 3.5% and 19% for predicting no change", "least_change_taken_as_resolved": "7%"}, "dielectric constant κ": {"bar": "missed, with an error in a change of 37% (45% among films), against a bar of 15% and 90% for predicting no change", "least_change_taken_as_resolved": "57%"}, "Tauc gap": {"bar": "missed, with an error in a change of 23%, against a bar of 9% and 39% for predicting no change", "least_change_taken_as_resolved": "26%"}, "mean bond length": {"bar": "missed, with an error in a change of 2.7% among films, against a bar of 2% and 22% for predicting no change", "least_change_taken_as_resolved": "4%"}, "mean coordination number": {"bar": "missed, with an error in a change of 13% (15% among films), against a bar of 10% and 69% for predicting no change", "least_change_taken_as_resolved": "17%"}}}, "atoms_in_the_cell": {"Al": 8, "Hf": 12, "La": 10, "O": 60, "Sr": 9}, "density_g_per_cm3": 6.238, "youngs_modulus_gpa": 83.919, "mean_coordination": 6.026, "mean_bond_length_angstrom": 2.287, "formation_energy_ev_per_atom": -3.533, "static_dielectric_constant": 17.386, "refractive_index": 1.923, "tauc_gap_ev": 5.578, "bulk_modulus_gpa": 72.033, "shear_modulus_gpa": 32.132, "electronic_dielectric_constant": 3.603, "hse06_gap_between_levels_at_gamma_ev": 5.211, "failures": [], "structure_from_the_learned_potential": {"cubic_cell_side_angstrom": 11.433, "positions_angstrom": {"Al": [[1.313, 3.816, 2.388], [8.029, 9.55, 8.686], [2.887, 0.272, 7.308], [8.492, 8.952, 0.024], [1.277, 4.859, 4.982], [2.125, 10.084, 11.382], [7.889, 4.185, 1.539], [5.765, 0.359, 9.262]], "Hf": [[8.816, 0.998, 1.351], [3.913, 5.434, 9.375], [7.932, 5.745, 4.47], [0.909, 2.859, 7.899], [2.348, 7.28, 0.618], [6.366, 8.107, 5.88], [11.144, 7.852, 5.364], [3.017, 1.979, 4.058], [6.882, 2.564, 3.88], [9.937, 3.54, 10.156], [1.544, 4.281, 10.82], [8.942, 10.965, 5.854]], "La": [[4.847, 4.641, 5.967], [3.383, 9.074, 3.549], [11.087, 9.493, 1.903], [6.139, 3.194, 10.222], [8.19, 2.731, 7.142], [10.375, 2.595, 4.258], [4.286, 4.482, 1.881], [4.838, 0.391, 1.507], [6.211, 7.273, 1.644], [10.472, 5.824, 1.445]], "O": [[2.188, 4.229, 8.623], [9.896, 9.629, 4.771], [3.241, 1.548, 6.026], [2.877, 4.21, 4.394], [6.801, 6.064, 6.203], [5.625, 1.098, 10.842], [7.097, 0.815, 2.42], [2.188, 6.225, 10.287], [1.928, 5.284, 1.329], [0.594, 2.62, 10.073], [1.049, 2.13, 3.543], [9.202, 8.841, 9.841], [7.858, 1.088, 5.026], [4.954, 2.094, 3.43], [0.86, 8.848, 3.978], [7.137, 8.325, 7.792], [3.897, 7.037, 1.952], [2.786, 2.811, 1.986], [1.379, 0.919, 7.94], [7.029, 10.012, 5.55], [2.131, 9.19, 1.518], [9.378, 1.761, 11.005], [6.112, 2.833, 5.797], [6.309, 3.664, 1.104], [5.272, 6.107, 10.711], [0.411, 10.501, 11.22], [11.112, 5.215, 10.312], [6.129, 4.61, 3.796], [9.658, 6.602, 4.972], [0.26, 4.728, 3.5], [8.182, 5.67, 2.422], [5.29, 4.348, 8.325], [5.378, 9.565, 2.327], [2.998, 0.056, 3.44], [4.327, 6.932, 8.14], [6.888, 8.308, 11.292], [6.718, 10.377, 9.447], [4.483, 8.056, 5.43], [0.593, 3.641, 6.066], [3.602, 3.914, 10.915], [10.39, 0.528, 2.438], [0.191, 3.536, 1.022], [8.595, 2.877, 2.491], [4.324, 11.405, 8.296], [8.68, 10.534, 0.776], [1.283, 6.504, 5.525], [8.476, 3.845, 4.997], [2.639, 10.297, 6.324], [8.865, 4.551, 0.169], [10.34, 2.711, 8.247], [10.38, 0.92, 5.871], [8.984, 10.731, 7.799], [0.058, 8.383, 7.203], [7.038, 7.618, 4.023], [9.241, 8.078, 1.389], [6.631, 1.56, 8.314], [8.232, 4.03, 9.087], [2.673, 8.712, 10.455], [3.021, 0.08, 0.168], [0.351, 7.518, 0.658]], "Sr": [[5.562, 0.506, 6.131], [0.839, 11.111, 5.008], [11.429, 7.625, 9.572], [7.644, 9.879, 3.134], [5.015, 8.698, 9.715], [1.024, 1.261, 0.952], [10.737, 0.212, 9.311], [2.576, 8.048, 7.006], [7.103, 6.176, 8.79]]}}, "structure_relaxed_by_dft": {"cubic_cell_side_angstrom": 11.352, "positions_angstrom": {"Al": [[1.113, 4.123, 2.135], [7.995, 9.51, 8.545], [2.957, 0.238, 7.687], [8.408, 8.855, 11.215], [1.25, 4.707, 5.055], [2.121, 10.174, 11.233], [7.745, 4.33, 1.477], [5.973, 0.447, 9.432]], "Hf": [[8.398, 0.963, 1.137], [3.904, 5.485, 9.433], [7.922, 5.575, 4.422], [1.11, 2.646, 7.787], [2.525, 7.342, 0.488], [6.309, 7.886, 5.784], [11.077, 7.777, 5.253], [2.919, 1.895, 4.227], [6.712, 2.427, 3.857], [9.946, 3.509, 9.974], [1.482, 4.422, 10.59], [8.794, 10.768, 5.648]], "La": [[4.842, 4.534, 6.139], [3.432, 8.904, 3.545], [11.109, 9.533, 1.945], [6.543, 3.253, 10.195], [8.35, 2.496, 6.999], [10.386, 2.319, 3.988], [4.143, 4.405, 2.102], [4.786, 0.272, 1.602], [6.045, 7.138, 1.439], [10.292, 6.015, 1.081]], "O": [[2.322, 4.174, 8.489], [9.802, 9.464, 4.508], [2.885, 1.606, 6.383], [2.92, 4.089, 4.689], [6.834, 5.908, 6.195], [6.127, 1.143, 11.087], [6.929, 0.644, 2.572], [2.052, 6.31, 9.974], [1.771, 5.437, 1.175], [0.674, 2.687, 9.949], [1.109, 1.201, 3.892], [9.271, 8.93, 9.658], [7.673, 0.971, 5.051], [4.771, 2.281, 3.084], [0.992, 8.793, 3.981], [7.131, 8.298, 7.647], [3.742, 6.926, 2.166], [2.316, 2.881, 2.303], [1.305, 0.618, 8.162], [6.927, 9.788, 5.365], [2.33, 9.244, 1.421], [9.194, 1.789, 10.793], [5.774, 2.59, 5.698], [6.128, 4.59, 0.878], [4.417, 6.804, 10.94], [0.389, 10.552, 11.216], [10.946, 5.321, 10.111], [6.131, 4.51, 3.75], [9.564, 6.518, 5.051], [0.26, 4.543, 3.557], [8.347, 5.647, 2.416], [5.458, 4.462, 8.615], [5.366, 9.331, 2.059], [3.695, 0.023, 3.954], [4.449, 6.842, 8.066], [7.069, 7.773, 10.834], [6.774, 10.28, 9.485], [4.417, 7.766, 5.366], [0.535, 3.442, 6.038], [3.49, 4.079, 10.967], [10.075, 0.634, 2.167], [11.346, 3.661, 0.874], [8.12, 2.812, 2.217], [4.422, 0.156, 8.638], [8.275, 10.431, 0.605], [1.191, 6.371, 5.565], [8.423, 3.604, 4.837], [3.06, 10.154, 6.705], [8.65, 4.485, 11.339], [10.417, 2.473, 8.17], [10.21, 0.848, 5.733], [8.818, 10.726, 7.605], [0.113, 8.619, 6.971], [6.946, 7.397, 3.938], [9.208, 8.151, 1.305], [6.767, 1.627, 8.421], [8.394, 4.036, 8.774], [2.537, 8.861, 10.172], [2.982, 0.283, 0.17], [0.445, 7.67, 0.563]], "Sr": [[5.341, 0.194, 6.072], [0.917, 10.851, 5.632], [0.155, 7.84, 9.44], [7.623, 9.592, 2.97], [4.915, 8.78, 9.482], [0.907, 1.398, 0.827], [10.49, 0.14, 9.291], [2.6, 7.845, 6.985], [7.349, 6.212, 8.728]]}}, "run_times": ["melt and quench on the learned potential PET-MAD-S 1.6, 6 runs (99 to 104 atoms): 7,711 to 14,585 s each on 4 vCPUs (AMD EPYC).", "r²SCAN+rVV10 relaxation in VASP, 6 runs (99 to 104 atoms): 375 to 3,462 s each on 16 vCPUs (AMD EPYC).", "r²SCAN response to a field in VASP, 4 runs (99 to 104 atoms): 1,702 to 3,296 s each on 16 vCPUs (AMD EPYC, Intel Xeon).", "r²SCAN+rVV10 force constants in VASP, 4 runs (99 to 104 atoms): 722 to 2,166 s each on 16 vCPUs (AMD EPYC, Intel Xeon).", "r²SCAN+rVV10 elastic constants in VASP, 6 runs (99 to 104 atoms): 1,193 to 5,064 s each on 16 vCPUs (AMD EPYC, Intel Xeon).", "HSE06 levels in VASP, 4 runs (99 to 104 atoms): 250 to 338 s each on 16 vCPUs (Intel Xeon).", "r²SCAN optical spectrum in VASP, 4 runs (99 to 104 atoms): 823 to 1,212 s each on 16 vCPUs (AMD EPYC, Intel Xeon).", "r²SCAN response to a field in VASP (again, by damped steps, as the Born charges had missed their sum rule) (101 atoms): 3,997 s on 16 vCPUs (AMD EPYC)."]}